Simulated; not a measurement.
{"material": "amorphous SiO₂/largely crystalline HfO₂ with an oxide layer of 50% Tl and 50% Y", "family": "dipole layers between amorphous silica and largely crystalline hafnia", "design": {"dopant": "Y", "codopant": "Tl", "share": 50}, "added_cations_1e14_per_cm2": {"Tl": 3.63, "Y": 3.63}, "method": "Learned potentials made this structure. NEP89 quenched the two films, and PET-MAD relaxed them, and then, with every mass set to 25 u, melted the middle of the stack at 5000 K, held it at 3200 K for 4.5 ps, cooled it to 1400 K in 9 ps and then to 100 K, and relaxed it. r²SCAN at 500 eV (PAW, Γ point, dipole correction) then relaxed it for up to 12 steps, towards 0.12 eV/Å. Atoms tagged 0 stayed where the potentials put them, and those tagged 2 moved as one body. The undoped stacks' and crystalline oxides' values were calculated beforehand in the DFT code, with the same PAW files. A threshold shift is the vacuum step of a blank, which is the same stack with a layer of HfO₂, less this stack's.", "check_against_measurements": "This method missed its check: for six elements, differences between mean shifts were 0.32 V off, where 0.25 was allowed and predicting no change gives 0.44. That supports a large change's direction, and not its size. The other quantities are unchecked. No measured shift was compared for Tl. Measured with Y alone, in other stacks: −0.14 V for 0.1 nm of its oxide, and −0.22 V for 0.7 nm (Zheng et al., IEEE Transactions on Electron Devices, 2022).", "limits": "There is no silicon channel, gate metal or fixed charge, and the layer was put at the interface by hand. The potentials have no explicit long-range electrostatics. PET-MAD's energies favour large dipoles more than r²SCAN's do, so it probably exaggerates differences between layers. The slab's free faces can set its gap. The melt's height is fixed by an assumed volume for each oxide, which the added thickness mostly repeats.", "note": "This is one small glass. Its step scatters from glass to glass by 0.6 to 1.2 V, depending on the layer, so only the mean of many is a prediction. A state's shares are as the DFT code divides it among the atoms, and another division would give other shares.", "zero_of_the_shifts": "The blank only adds HfO₂ to HfO₂, which should shift nothing, yet its vacuum step lies 0.26 ± 0.05 V from that of the stack with no layer, for an unknown cause. So the zero of these shifts is unsure by about that much, and those from the blank were mostly more negative than the measured ones.", "threshold_shift_of_all_cells_V": {"mean": -0.823, "standard_error": 0.08, "cells": 124, "mean_from_the_stack_with_no_layer": -0.56}, "r2SCAN": {"vacuum_step_hafnia_less_silica_eV": -0.365, "slab_gap_eV": 3.72, "highest_filled_state_shares": {"O": 0.59, "Si": 0.01, "Hf": 0.02, "Y": 0.03, "Tl": 0.36}, "lowest_empty_state_shares": {"O": 0.39, "Si": 0.03, "Hf": 0.02, "Y": 0.03, "Tl": 0.52}, "threshold_shift_V": -1.058, "largest_force_left_eV_per_angstrom": 0.626, "dopants": {"Tl": {"effective_coordination_number": 3.78, "oxygen_bond_angstrom": 2.619, "share_of_its_oxygens_on_Si": 0.8, "share_of_its_oxygens_on_Hf": 0.2}, "Y": {"effective_coordination_number": 5.1, "oxygen_bond_angstrom": 2.248, "share_of_its_oxygens_on_Si": 0.53, "share_of_its_oxygens_on_Hf": 0.47}}, "Si_O_Si_bridges": 43, "oxygens_on_one_Si": 11, "O_O_bonds": 0}, "structure_from_the_learned_potentials": {"cell_angstrom": [10.5, 10.5, 29.0], "elements": "O O Si O O O O O O Si Si O Si Si Si O O O Si O O O Si O O O Si Si O O Si O O O Si O Si O O Si O O O O O Si O Si O Si Si O O Si Si Si O O O O O Si O O O O Si Si O O O O Hf Hf O Hf O O Hf O Hf O O Hf Hf O Hf O Hf O O O O O O Hf O O O O O Hf O Hf O O Hf Hf O O Hf O O O O O O O O O Hf O O O O Hf O O Hf Hf Hf O O Hf O Hf Hf O O O O O Hf O Y O O Tl Tl Tl Tl O Y O Y O Y O O O", "tags": "1000010001111101010001000001111010010001110111011001110010010001001010101112121211112221212222111111221111212121222121221211221211112222222211221111111111111111", "positions_angstrom": [[5.364, 4.306, 10.178], [2.27, 1.735, 8.361], [4.449, 5.534, 6.164], [8.019, 7.15, 5.171], [8.524, 3.012, 6.395], [0.444, 4.748, 10.542], [5.318, 6.712, 5.423], [0.569, 9.319, 8.611], [6.514, 10.289, 7.661], [2.644, 0.729, 9.548], [3.013, 7.026, 11.934], [5.888, 8.846, 9.822], [1.042, 0.517, 12.005], [3.486, 0.746, 15.155], [6.81, 8.898, 8.479], [0.545, 9.61, 12.553], [5.598, 1.404, 5.798], [8.337, 9.062, 9.12], [6.651, 0.181, 6.063], [6.735, 7.722, 7.369], [9.37, 0.597, 7.815], [2.54, 0.736, 12.604], [8.494, 4.187, 7.508], [1.124, 5.967, 8.286], [9.398, 8.479, 6.862], [2.342, 7.92, 7.14], [1.857, 1.486, 6.773], [9.452, 4.29, 10.087], [3.787, 1.36, 10.444], [3.853, 5.591, 12.054], [9.151, 2.435, 12.632], [7.057, 4.287, 8.208], [2.859, 4.423, 9.929], [2.818, 5.676, 6.07], [5.484, 4.293, 8.553], [8.47, 5.528, 10.211], [4.62, 2.615, 6.296], [8.17, 0.663, 5.626], [8.886, 5.684, 7.092], [5.48, 9.032, 11.419], [2.068, 7.216, 13.229], [6.672, 8.728, 12.451], [1.88, 10.378, 6.541], [4.099, 8.21, 11.679], [1.271, 0.562, 10.403], [1.637, 5.509, 9.778], [4.791, 5.529, 7.759], [1.117, 2.084, 16.169], [5.216, 0.135, 11.869], [1.972, 9.331, 7.775], [1.638, 6.504, 6.82], [0.101, 1.72, 12.521], [3.877, 1.772, 16.338], [3.99, 4.266, 11.101], [9.27, 1.555, 6.491], [6.573, 7.714, 5.749], [2.09, 6.852, 10.583], [0.367, 1.914, 6.214], [4.869, 4.063, 5.564], [4.498, 1.234, 13.897], [4.868, 2.918, 7.898], [9.285, 6.987, 6.21], [3.149, 9.836, 8.767], [4.121, 3.026, 12.147], [9.59, 3.572, 8.536], [6.321, 9.27, 5.276], [3.989, 1.327, 12.151], [9.541, 9.507, 8.118], [1.777, 0.994, 15.136], [3.066, 2.214, 5.976], [1.577, 1.793, 17.738], [0.346, 6.641, 5.818], [8.386, 9.427, 16.528], [8.701, 4.599, 19.612], [8.475, 0.378, 18.063], [3.31, 0.703, 22.292], [10.056, 4.277, 17.842], [8.56, 9.795, 21.813], [3.68, 1.722, 18.4], [6.808, 7.39, 23.826], [10.072, 1.91, 18.705], [7.471, 3.233, 16.37], [9.464, 8.463, 18.139], [5.228, 9.757, 19.68], [10.309, 5.951, 22.303], [3.306, 4.576, 23.777], [8.563, 3.286, 23.399], [3.276, 5.75, 20.222], [5.061, 8.538, 23.397], [6.981, 8.384, 19.712], [1.561, 7.067, 22.011], [5.058, 1.821, 22.006], [5.06, 7.069, 22.008], [3.308, 9.827, 23.76], [6.922, 0.389, 20.192], [8.577, 9.668, 19.738], [8.298, 6.007, 18.154], [8.181, 2.727, 18.962], [3.445, 9.649, 15.276], [1.24, 7.509, 16.134], [10.308, 7.389, 23.826], [3.31, 5.95, 22.303], [3.569, 0.495, 19.999], [1.48, 4.692, 19.719], [9.171, 3.517, 13.83], [10.157, 0.467, 20.08], [6.809, 5.953, 22.3], [4.845, 4.564, 19.643], [10.314, 2.136, 23.82], [5.414, 2.897, 18.58], [8.56, 8.54, 23.398], [5.331, 0.427, 18.056], [8.565, 4.545, 21.82], [1.564, 1.82, 22.001], [1.555, 9.792, 21.813], [7.106, 0.407, 15.868], [6.812, 9.832, 23.769], [10.251, 5.858, 20.15], [5.065, 9.793, 21.814], [10.314, 4.579, 23.777], [10.218, 6.564, 17.488], [3.31, 2.133, 23.826], [9.634, 9.261, 15.098], [3.051, 3.408, 19.327], [5.055, 4.543, 21.82], [5.059, 3.286, 23.401], [0.035, 3.237, 20.069], [6.81, 4.579, 23.771], [6.527, 7.026, 18.301], [6.9, 1.753, 17.619], [9.298, 3.802, 15.867], [4.679, 8.215, 18.551], [8.558, 7.07, 22.009], [10.312, 0.701, 22.293], [6.81, 2.139, 23.822], [1.56, 8.536, 23.398], [6.81, 0.704, 22.294], [3.312, 7.387, 23.829], [10.309, 9.83, 23.768], [8.561, 1.82, 22.006], [5.025, 5.683, 17.99], [1.542, 6.059, 18.211], [1.562, 3.285, 23.399], [1.56, 4.541, 21.818], [1.275, 9.129, 14.61], [8.938, 3.134, 11.14], [9.842, 5.756, 15.658], [5.174, 4.242, 15.146], [9.4, 7.964, 11.74], [7.011, 1.554, 10.029], [7.184, 5.484, 12.18], [6.742, 5.442, 20.084], [1.531, 5.667, 14.812], [7.917, 1.396, 12.739], [6.598, 0.124, 13.784], [7.03, 7.995, 16.645], [3.244, 7.085, 17.296], [1.122, 3.565, 15.534], [3.401, 5.782, 15.651], [10.002, 1.864, 16.433]]}, "structure_after_r2SCAN": {"cell_angstrom": [10.5, 10.5, 29.0], "elements": "O O Si O O O O O O Si Si O Si Si Si O O O Si O O O Si O O O Si Si O O Si O O O Si O Si O O Si O O O O O Si O Si O Si Si O O Si Si Si O O O O O Si O O O O Si Si O O O O Hf Hf O Hf O O Hf O Hf O O Hf Hf O Hf O Hf O O O O O O Hf O O O O O Hf O Hf O O Hf Hf O O Hf O O O O O O O O O Hf O O O O Hf O O Hf Hf Hf O O Hf O Hf Hf O O O O O Hf O Y O O Tl Tl Tl Tl O Y O Y O Y O O O", "tags": "1000010001111101010001000001111010010001110111011001110010010001001010101112121211112221212222111111221111212121222121221211221211112222222211221111111111111111", "positions_angstrom": [[5.41, 4.308, 10.15], [2.27, 1.735, 8.361], [4.449, 5.534, 6.164], [8.019, 7.15, 5.171], [8.524, 3.012, 6.395], [0.459, 4.766, 10.532], [5.318, 6.712, 5.423], [0.569, 9.319, 8.611], [6.514, 10.289, 7.661], [2.724, 0.74, 9.535], [3.116, 6.988, 11.882], [5.862, 8.752, 9.771], [1.344, 0.281, 12.066], [4.134, 0.684, 14.951], [6.81, 8.898, 8.479], [1.255, 9.241, 12.518], [5.598, 1.404, 5.798], [8.329, 9.074, 9.107], [6.651, 0.181, 6.063], [6.735, 7.722, 7.369], [9.37, 0.597, 7.815], [2.801, 0.772, 12.608], [8.494, 4.187, 7.508], [1.124, 5.967, 8.286], [9.398, 8.479, 6.862], [2.342, 7.92, 7.14], [1.857, 1.486, 6.773], [9.519, 4.111, 10.15], [3.931, 1.364, 10.354], [3.989, 5.599, 11.957], [9.359, 2.138, 12.623], [7.057, 4.287, 8.208], [2.883, 4.451, 9.878], [2.818, 5.676, 6.07], [5.484, 4.293, 8.553], [8.372, 5.159, 10.417], [4.62, 2.615, 6.296], [8.17, 0.663, 5.626], [8.886, 5.684, 7.092], [5.528, 8.984, 11.363], [2.344, 6.999, 13.303], [6.714, 8.591, 12.369], [1.88, 10.378, 6.541], [4.115, 8.23, 11.651], [1.414, 0.546, 10.468], [1.64, 5.518, 9.773], [4.791, 5.529, 7.759], [1.774, 1.804, 16.056], [5.351, 0.082, 11.764], [1.972, 9.331, 7.775], [1.638, 6.504, 6.82], [0.166, 1.159, 12.749], [4.597, 1.575, 16.201], [4.038, 4.276, 11.02], [9.27, 1.555, 6.491], [6.573, 7.714, 5.749], [2.097, 6.843, 10.611], [0.367, 1.914, 6.214], [4.869, 4.063, 5.564], [4.894, 1.439, 13.684], [4.868, 2.918, 7.898], [9.285, 6.987, 6.21], [3.149, 9.836, 8.767], [4.147, 3.052, 12.047], [9.59, 3.572, 8.536], [6.321, 9.27, 5.276], [4.202, 1.36, 12.043], [9.541, 9.507, 8.118], [2.463, 0.617, 15.164], [3.066, 2.214, 5.976], [2.284, 1.591, 17.614], [0.346, 6.641, 5.818], [9.119, 9.085, 16.289], [9.459, 4.209, 19.415], [9.245, 0.015, 17.83], [4.122, 0.35, 22.043], [10.72, 3.747, 17.701], [9.372, 9.442, 21.564], [4.426, 1.358, 18.255], [7.621, 7.037, 23.578], [10.757, 1.576, 18.516], [8.16, 2.892, 16.304], [10.23, 8.126, 17.945], [6.028, 9.378, 19.456], [11.122, 5.598, 22.054], [4.118, 4.224, 23.528], [9.375, 2.933, 23.151], [4.058, 5.42, 19.891], [5.873, 8.185, 23.148], [7.783, 8.021, 19.494], [2.373, 6.714, 21.762], [5.87, 1.468, 21.758], [5.872, 6.716, 21.76], [4.12, 9.474, 23.511], [7.704, 0.039, 19.913], [9.374, 9.305, 19.508], [9.089, 5.62, 17.946], [8.871, 2.338, 18.866], [4.487, 9.63, 14.767], [2.083, 7.286, 16.211], [11.12, 7.036, 23.577], [4.122, 5.597, 22.054], [4.343, 0.08, 19.793], [2.251, 4.186, 19.491], [9.529, 3.284, 13.75], [10.944, 0.1, 19.85], [7.621, 5.6, 22.052], [5.653, 4.18, 19.451], [11.126, 1.783, 23.571], [6.156, 2.49, 18.437], [9.372, 8.188, 23.149], [6.035, 0.042, 17.816], [9.377, 4.192, 21.572], [2.376, 1.468, 21.752], [2.367, 9.44, 21.564], [7.811, 0.02, 15.664], [7.624, 9.48, 23.52], [11.084, 5.522, 19.816], [5.877, 9.441, 21.565], [11.127, 4.226, 23.529], [11.006, 6.231, 17.45], [4.122, 1.78, 23.578], [10.421, 8.793, 14.904], [3.88, 2.969, 19.322], [5.868, 4.19, 21.572], [5.871, 2.933, 23.153], [0.757, 2.859, 19.937], [7.622, 4.227, 23.522], [7.337, 6.655, 18.089], [7.629, 1.358, 17.491], [9.946, 3.494, 15.735], [5.5, 7.813, 18.358], [9.37, 6.717, 21.76], [11.124, 0.349, 22.045], [7.622, 1.786, 23.574], [2.372, 8.184, 23.149], [7.622, 0.351, 22.046], [4.124, 7.034, 23.58], [11.121, 9.478, 23.52], [9.373, 1.468, 21.758], [5.893, 5.247, 17.767], [2.307, 5.307, 17.802], [2.375, 2.932, 23.15], [2.372, 4.188, 21.569], [2.107, 8.817, 14.606], [9.384, 2.757, 11.082], [10.617, 5.447, 15.628], [5.948, 3.963, 15.025], [9.88, 7.728, 12.679], [7.201, 1.553, 10.097], [7.234, 5.674, 12.326], [7.535, 5.1, 19.874], [2.294, 5.36, 14.858], [7.993, 1.259, 12.703], [6.709, -0.145, 13.769], [7.833, 7.618, 16.425], [4.04, 6.542, 17.366], [1.8, 3.22, 15.311], [4.226, 5.563, 15.499], [10.675, 1.53, 16.249]]}, "run_times": ["melt and quench of 2 cells with the learned potential PET-MAD, 64 runs (160 atoms): 2,143 to 5,660 s each on 4 vCPUs (AMD EPYC, Intel Xeon).", "r²SCAN relaxation, 124 runs (160 atoms): 97 to 1,588 s each on 16 vCPUs (AMD EPYC, Intel Xeon).", "HSE06 single point, 4 runs (160 atoms): 531 to 1,010 s each on 16 vCPUs (AMD EPYC, Intel Xeon)."]}